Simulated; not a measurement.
{"formula": "Ac2CdRuO6", "space_group": "P2_1/c", "property": "orbital make-up of the electronic states", "method": {"name": "r²SCAN, with Löwdin's projections of the states", "program": "our DFT code", "known_error": "In our tests on 61 crystals, our DFT code and VASP agreed within 0.05 eV on a centre and 1 point on a share nine times in ten, but another choice of orbitals often changes a share by 10 to 60% of itself, and typically moves a centre by 0.1 eV, or by 0.3 for an early metal's d and 0.7 for a metal's p."}, "notes": ["Our DFT code projects the states on free atoms' orbitals, made orthogonal by Löwdin's method, and our own script averages over energy, so counts and shares are approximate.", "A shell's centre is the mean energy of the middle 80% of its filled states, over all its element's atoms, and its marks are the means around their 10% and 90% points. Its count includes its share of the bonds, so a formally empty shell has one too.", "What a shell has below the lowest energy that is counted, as in the 2s bands of N, O and F, is left out, so its count can be short.", "In our tests against measurement (in arXiv:1505.05245 and arXiv:2007.11150), r²SCAN put the d states of Zn and Cd 1.6 to 3.2 eV too high.", "Energies are from the valence-band top, and states are counted down to −12 eV, or −17 for Cd 4d. A shell may have gaps between its marks, so its centre is a mean and needn't be a level. Weight in a distant band can pull a mark far out, and the centre too.", "The shares of the highest filled and the lowest empty state are means over any states that are degenerate with them. Those within 0.3 eV can differ, since a flatter band nearby can outweigh that state.", "The rest of the states lies in shells that aren't named, such as most elements' outer s, or in no orbital, as between the atoms. Most metals' empty p shells aren't projected on, so their neighbours' counts and shares take in part of that weight.", "The d shell of Ac is wide enough to take in part of the neighbours' states, so its weight in the filled states can be too high.", "The f shell of Ac is empty in the free atom, so its count is mixed in from other states, and its weight in the filled states depends much on the projection.", "The values leave out spin–orbit coupling.", "The remaining notes are on the crystal's structure and ground state.", "The magnetic orders were compared without spin–orbit coupling, which is strong on Ru, and can change which is lowest.", "r²SCAN can choose the wrong magnetic order, or give one to a crystal that really has none."], "caution": "The crystal's structure or ground state is in some doubt; see the notes after the results.", "values": {"filled_shells": {"Cd 4d": {"electrons_per_atom": 9.9, "centre_eV": -8.55, "lower_mark_eV": -8.8, "upper_mark_eV": -6.7}, "Ac 6d": {"electrons_per_atom": 1.1, "centre_eV": -4.46, "lower_mark_eV": -6.5, "upper_mark_eV": -2.4}, "Ac 5f": {"electrons_per_atom": 0.4, "centre_eV": -4.0, "lower_mark_eV": -6.3, "upper_mark_eV": -2.2}, "Ru 4d": {"electrons_per_atom": 5.8, "centre_eV": -3.88, "lower_mark_eV": -6.4, "upper_mark_eV": -0.5}, "O 2p": {"electrons_per_atom": 4.8, "centre_eV": -3.9, "lower_mark_eV": -6.2, "upper_mark_eV": -2.2}}, "shares_within_0.3_eV_of_the_valence_band_top_percent": {"Ru 4d": 63, "O 2p": 29, "Ac 6d": 3, "Ac 5f": 2, "the rest": 3}, "shares_within_0.3_eV_of_the_conduction_band_bottom_percent": {"Ru 4d": 70, "O 2p": 23, "Ac 6d": 3, "Ac 5f": 1, "the rest": 3}, "shares_of_the_highest_filled_state_percent": {"Ru 4d": 58, "O 2p": 36, "Ac 5f": 3, "Cd 4d": 1, "the rest": 2}, "shares_of_the_lowest_empty_state_percent": {"Ru 4d": 72, "O 2p": 20, "Ac 6d": 2, "Ac 5f": 2, "the rest": 4}, "other_spins_edge_below_the_valence_band_top_eV": 0.59, "other_spins_edge_above_the_conduction_band_bottom_eV": 1.07, "top_and_bottom_have_opposite_spins": false}, "structure": {"cell": {"a": 5.795, "b": 5.955, "c": 10.012, "beta": 124.46}, "sites": [["Cd", "2a", 0, 0, 0], ["Ac", "4e", 0.2624, 0.0543, 0.7518], ["Ru", "2d", 0.5, 0, 0.5], ["O", "4e", 0.1746, 0.0256, 0.2653], ["O", "4e", 0.2607, 0.6846, 0.0407], ["O", "4e", 0.3654, 0.2191, 0.0544]], "relaxed_in": "r²SCAN", "starting_structure": "a calculated one from the Alexandria database"}, "ground_state": {"method": "r²SCAN", "program": "our DFT code", "energy_above_hull_meV_per_atom": 0, "magnetic_order": "ferromagnetic", "kind_of_order_is_decided_in_this_method": false}, "notes_on_the_results": {"notes": ["The remaining notes are on the crystal's structure and ground state.", "The magnetic order is undecided, since the lowest states are too close to rank with confidence.", "The gap depends on the order: in r²SCAN and on the same k-points, another state, with opposed spins and no net moment, has a gap that is 0.18 eV wider.", "Without a U, the gap in r²SCAN of a compound with moments on an open d shell can be several times too narrow."]}, "run_times": {"this_property": ["Our DFT code, r²SCAN single point with density of states (20 atoms, 100 k-points, 700-point k-mesh for the density of states, spin-polarised): 3.5 min on 16 vCPUs (Intel Xeon)."]}}